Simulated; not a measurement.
{"formula": "MgHg3Te4", "space_group": "Pmn2_1", "property": "relaxed structure and formation energy", "method": {"name": "r²SCAN+rVV10", "program": "dft", "known_error": "On compounds with a large volume per atom in our tests, it missed measured formation enthalpies by 0.06 eV per atom and volumes by 1.7% on average. Its competing phases and elements may have used any of our builds. Put on one zero, their energies agreed within 0.13 meV per atom in nine of ten, but about one magnetic run in fifty ended in another state."}, "notes": ["A learned potential took the relaxation's first steps, and DFT finished it. No distortion of lower symmetry was looked for, except any that an order of spins or orbitals brings, so the crystal may be unstable against one.", "The values with spin–orbit coupling rest on a further run, with no atom moved. All the others leave it out.", "The hull is built from a list of measured and predicted phases of these elements, in the same method. Most of those were relaxed by a learned potential and then loosely by DFT, which in a few left the potential's cell as it was.", "A label such as Hg1 counts that element's sites, in the structure's order.", "The formation energy is relative to hcp Mg, solid Hg and trigonal Te.", "Its band edges weren't searched for again with spin–orbit coupling, so its gap with that may be too wide. Its two gaps alone don't show whether spin–orbit coupling has inverted the bands.", "With spin–orbit coupling a gap in r²SCAN+rVV10 is usually too narrow, unless the bands are inverted, so it needn't be nearer the real one than the gap without."], "caution": "Some of these results are doubtful; see the notes after them.", "values": {"formation_energy_eV_per_atom": -0.361, "energy_above_hull_meV_per_atom": 18, "cohesive_energy_eV_per_atom": 2.12, "band_gap_eV": 0.45, "gap_is_direct": true, "least_direct_gap_eV": 0.45, "density_g_per_cm3": 6.86, "volume_Å3_per_atom": 34.41, "magnetic_order": "none", "formation_energy_with_spin_orbit_eV_per_atom": -0.37, "band_gap_with_spin_orbit_eV": 0.21, "least_direct_gap_with_spin_orbit_eV": 0.21, "dimensions_of_bonding": 3, "is_polar": true, "nearest_neighbours_Å": {"Mg–Te": 2.78, "Hg–Te": 2.82}, "neighbours": {"Mg": "4 Te (3 at 2.78 and 1 at 2.79 Å) [MgTe₄ tetrahedron]", "Hg1": "4 Te at 2.83 Å [HgTe₄ tetrahedron]", "Hg2": "4 Te (1 at 2.82 and 3 at 2.83 Å) [HgTe₄ tetrahedron]", "Te1": "1 Mg at 2.79 Å and 3 Hg at 2.83 Å", "Te2": "1 Mg at 2.78 Å and 3 Hg at 2.83 Å", "Te3": "1 Mg at 2.78 Å and 3 Hg (1 at 2.82 and 2 at 2.83 Å)"}, "lowest_mixture_of_other_formulas": [{"formula": "HgTe", "space_group": "F-43m", "share_of_atoms": 0.75, "formation_energy_eV_per_atom": -0.161, "structure_is_from": "the Materials Project"}, {"formula": "MgTe", "space_group": "P6_3mc", "share_of_atoms": 0.25, "formation_energy_eV_per_atom": -1.029, "structure_is_from": "the Materials Project"}], "energy_above_that_mixture_meV_per_atom": 18}, "structure": {"cell": {"a": 9.175, "b": 7.948, "c": 7.549}, "sites": [["Mg", "2a", 0, 0.1667, 0], ["Hg", "2a", 0, 0.834, 0.5015], ["Hg", "4b", 0.2501, 0.6662, 0.0017], ["Te", "2a", 0, 0.1676, 0.3693], ["Te", "2a", 0, 0.8371, 0.8761], ["Te", "4b", 0.2475, 0.3315, 0.8764]], "relaxed_in": "r²SCAN+rVV10", "before_relaxation": {"source": "a calculated one from the Alexandria database", "space_group": "Pmn2_1", "cell": {"a": 9.331, "b": 8.083, "c": 7.665}, "sites": [["Mg", "2a", 0, 0.1649, 0], ["Hg", "2a", 0, 0.835, 0.4999], ["Hg", "4b", 0.2498, 0.6658, 0.0015], ["Te", "2a", 0, 0.1685, 0.3687], ["Te", "2a", 0, 0.8371, 0.8759], ["Te", "4b", 0.2466, 0.3304, 0.8771]]}}, "notes_on_the_results": {"notes": ["With a gap as narrow as this crystal's, r²SCAN+rVV10 can put the wrong valley lowest, as it does in Ge.", "Through its 4 Te, Mg shares corners with 12 Hg. Through its 4 Te, each Hg shares corners with 4 Mg and 8 Hg (Hg–Te–Hg 108 to 109°).", "Another structure of this formula, one from Alexandria in space group I-42m, lies 5 meV per atom below the crystal, which counts as a tie, and has nearly the same volume.", "No moments survive from a start with parallel spins.", "The band gap is direct, at Γ.", "In r²SCAN+rVV10, a gap as narrow as this crystal's is often half the real one, or less."]}, "run_times": {"relaxation_and_ground_state": ["The learned potential PET-MAD, first guess at the structure, which DFT may not use (16 atoms): 14 s on 4 vCPUs (Intel Xeon).", "r²SCAN+rVV10 single point, 2 runs (16 atoms): 24 s (24 k-points) and 52 s (3×3×3 k-mesh, spin-polarised) on 4 vCPUs (AMD EPYC).", "r²SCAN+rVV10 single point, 2 runs (16 atoms): 15 s (72 k-points) and 17 s (96 k-points) on 16 vCPUs (AMD EPYC).", "r²SCAN+rVV10 relaxation (16 atoms, 36 k-points, 5 steps): 32 s on 16 vCPUs (AMD EPYC).", "r²SCAN+rVV10 single point with band energies, 2 runs (16 atoms, 54 k-points): 15 s (bands at 4 k-points) and 35 s (bands at 72 k-points) on 16 vCPUs (AMD EPYC).", "r²SCAN+rVV10+SOC single point with band energies (16 atoms, 24 k-points, bands at 11 k-points): 52 s on 16 vCPUs (AMD EPYC).", "Together these used 50 vCPU-minutes."]}}